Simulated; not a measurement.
{"title": "Electromigration barriers: the Ti adatom on TiSi2(011)", "crystal": {"formula": "TiSi2", "structure": "C54", "space group": "Fddd (70)", "r²SCAN conventional cell's edges in Å, and its angles": [4.779, 8.228, 8.522, 90.0, 90.0, 90.0]}, "face": "A bare cut whose top atoms have shifted to the lowest form that was found within its own cell. The learned potentials PET-MAD and PET-OMat searched each of this plane's 3 cuts for such forms, and DFT relaxed their lowest few. Such a form can have a whole layer shifted, or atoms exchanged. Another cut was the lowest before that search, but in deeper slabs this form lies 0.05 J/m² (about 3% of the plane's surface energy) under it in r²SCAN. The lower one is richer in Si, so their order is that for a stoichiometric bulk's chemical potentials at 300 °C, and can reverse in a bulk that is short of Si. There was no search for a wider reconstruction. It has Si outermost. Those cuts are all between whole layers. A face with only part of its top layer wasn't among them, and can be lower.", "method": "Plane-wave PAW DFT, in a periodic slab of 140 atoms, 9.4 Å thick, with its lowest layers held, about 15 Å of vacuum and a dipole correction, at the perfect crystal's lattice at 0 K, with no spin–orbit coupling or zero-point energy. The learned potential PET-MAD proposed the starting structures, and gives none of the values. Structures and vibrations are r²SCAN's, without spin, with 0.25 eV of Gaussian smearing and k-points about 0.21 Å⁻¹ apart. Energies are single points on an interpolated mesh that is twice as fine, extrapolated from 0.15 eV of smearing to none, each with a search for lower electronic and magnetic states at 0.31 Å⁻¹. PBEsol and RPBE take those structures, scaled to their own volumes of the crystal. The smooth cutoff's middle is 360 eV in r²SCAN and 360 eV in the others. In our usual cell, of 80 sites, the defect came too near its own image, so the whole search was repeated in this wider one. The runs below include every cell's, and our tests of size began from the usual cells. The chemical potentials come from a bulk cell of 96 sites. The vibrations of the saddle of hop 9, the saddle of hop 10, the saddle of hop 15, the saddle of hop 16, the saddle of hop 18, the saddle of hop 21, the saddle of hop 23, the saddle of hop 25, the saddle of hop 26 and the saddle of hop 27 were run separately, in 123 minutes on an H100, and aren't among its listed runs.", "lab_check": "This method missed its lab check. The main method differed from 11 measured barriers of a metal's own adatom, on faces of Al, Cu, Ir, Rh and W, by 22% on average (9 too high), and gave no value for 1 more. Our limit for passing is 20%. Vacancies, formation energies and compounds' faces are unchecked.", "our_tests": "In r²SCAN, on pure metals, larger slabs moved 47 defects' easiest barriers on average by 5% of their mean size (0.29 eV at most, and 8 by over 10%), their formation energies by 10% (0.22 eV, and 22), and 39 activation energies by 4% (0.28 eV, and 7). Denser k-points moved barriers and activation energies by under 1% on average, and δD's prefactor by up to twofold. Compounds' faces weren't tested so. A search can miss a lower form or route. ", "about": "As this defect travels it carries 1 Ti atom with it. A migration barrier is the highest saddle of the lowest route found on which the defect advances without end, over the lowest form that has the same atoms, which needn't lie on that route. How much it carries depends on its number too, so the activation energy adds its formation energy, with atoms taken from or given to the bulk. That is an effective energy at 300 °C, with the chemical potentials that the bulk's single defects set at the exact composition. δD is its number per area in equilibrium, with its vibrations' entropy, times its diffusion coefficient and an atom's volume, on a terrace with no steps or thermal expansion. Neither δD nor the activation energy is given where it forms for under 0.15 eV in this slab, since a face with so cheap a defect wouldn't stay in this form. Rates are from classical harmonic transition-state theory, with the forms in equilibrium with each other, and are poor for barriers under about 0.15 eV. All methods use r²SCAN's vibrations of all the free atoms, in which any mode under 1.0 THz counts as that, but for a saddle's unstable one. Diffusion is that of a walk on the listed hops. A hop with no prefactor of its own takes that of r²SCAN's limiting one, and a form with no vibrations of its own takes the entropy of r²SCAN's lowest. The walk's count of parallel paths can be threefold off. The temperatures stand for a working chip, an accelerated test and the hottest step in making its wiring, at zero pressure. The current's force isn't calculated here. Lengths are in Å, volumes in Å³, charges in e and moments in μB. Bader charges are rough, and are left out where the program found their basins unstable. In r²SCAN the Ti adatom on (011) rests at 0 K as Si vacancy, Si adatom and Ti adatom, which is 0.28 eV lower, and its barrier counts from there.", "search": {"about": "The potential tried the extra atom's hops, alone and in exchange with a neighbour. The defect could have at most two further misplaced atoms or empty sites, within about 5 Å, and no deeper than 1.6 Å. That width left out its displaced neighbours. A second search, from another seed, went on from the first. It sought no saddle over 7 eV. r²SCAN screened the likely hops by single points, and refined the lowest routes by climbing-image elastic bands.", "on the potential": {"forms": 48, "elastic bands": 1205}, "in r²SCAN": {"single points": 68, "relaxations": 32, "elastic bands": 42}}, "supercell": [[14.3359, -5.9228, 0.0], [4.7786, 11.8455, 0.0], [0.0, 0.0, 24.0]], "top layers of the clean face, in r²SCAN": {"Si": {"mean Bader charge": -0.24}}, "forms, with energies over each method's lowest": [{"form": 1, "energy, eV": {"r²SCAN": 0.0, "PBEsol": 0.0, "RPBE": 0.0}, "in r²SCAN": {"parts": [{"part": "Si vacancy", "site's depth under the top": 0.0, "neighbours": {"Si": "1 at 1.89, 1 at 2.28, 1 at 2.70", "Ti": "1 at 2.72"}, "neighbours in the perfect cell": {"Si": "1 at 2.32, 1 at 2.33, 1 at 2.48", "Ti": "1 at 2.82"}, "neighbours' mean Bader charges": {"Si": -0.42, "Ti": 1.28}}, {"part": "Si adatom", "straight beneath": "no atom", "neighbours": {"Si": "1 at 2.40, 1 at 2.44, 1 at 2.51, 1 at 2.60", "Ti": "1 at 2.72"}, "Bader charge": -0.27}, {"part": "Ti adatom", "height over the top": 0.07, "straight beneath": "no atom", "neighbours": {"Si": "1 at 2.44, 1 at 2.50, 1 at 2.55, 1 at 2.64, 1 at 2.72, 1 at 2.80", "Ti": "1 at 2.90"}, "Bader charge": 1.21}], "the parts' distances from each other": [3.77, 3.31, 2.72], "other atoms far off any site, with that distance": [["Si"], ["Si", 1.47], ["Si", 1.06], ["Si", 1.0]], "structure": {"elements, in order": "Si42Ti14Si56Ti29", "positions": [[14.3359, -5.2023, 6.5], [15.5306, -2.2409, 6.5], [1.1947, 1.8248, 8.4235], [14.3359, -1.1366, 8.4235], [2.3893, 3.7859, 9.4596], [3.584, 0.8245, 9.4596], [4.7786, 0.7205, 6.5], [5.9733, 3.6819, 6.5], [5.9733, 1.8248, 8.4235], [4.7786, 4.7862, 8.4235], [7.1679, 3.7859, 9.4596], [8.3626, 0.8245, 9.4596], [4.7786, 6.6433, 6.5], [5.9733, 9.6047, 6.5], [5.9733, 7.7476, 8.4235], [4.7786, 10.709, 8.4235], [7.1679, 9.7087, 9.4596], [8.3626, 6.7473, 9.4596], [9.5573, 0.7205, 6.5], [10.752, 3.6819, 6.5], [10.752, 1.8248, 8.4235], [9.5573, 4.7862, 8.4235], [11.9466, 3.7859, 9.4596], [13.1413, 0.8245, 9.4596], [9.5573, 6.6433, 6.5], [5.9733, -2.2409, 6.5], [10.752, 7.7476, 8.4235], [4.7786, -1.1366, 8.4235], [7.1679, -2.1369, 9.4596], [13.1413, 6.7473, 9.4596], [14.3359, 0.7205, 6.5], [15.5306, 3.6819, 6.5], [15.5306, 1.8248, 8.4235], [14.3359, 4.7862, 8.4235], [16.7252, 3.7859, 9.4596], [3.584, 6.7473, 9.4596], [14.3359, 6.6433, 6.5], [10.752, -2.2409, 6.5], [10.752, -4.098, 8.4235], [9.5573, -1.1366, 8.4235], [11.9466, -2.1369, 9.4596], [13.1413, -5.0983, 9.4596], [3.584, 2.7533, 7.4618], [2.3893, 5.7147, 7.4618], [8.3626, 2.7533, 7.4618], [7.1679, 5.7147, 7.4618], [8.3626, 8.6761, 7.4618], [2.3893, -0.2081, 7.4618], [13.1413, 2.7533, 7.4618], [11.9466, 5.7147, 7.4618], [8.3626, -3.1695, 7.4618], [7.1679, -0.2081, 7.4618], [3.584, 8.6761, 7.4618], [16.7252, 5.7147, 7.4618], [13.1413, -3.1695, 7.4618], [11.9466, -0.2081, 7.4618], [3.6019, 4.9045, 11.3586], [2.4073, 1.8685, 11.4241], [14.3402, -4.9537, 12.321], [15.5903, -2.0618, 12.2118], [1.1822, 3.5398, 14.5245], [15.4236, 0.7501, 16.1875], [2.6128, 1.9086, 15.48], [8.3636, 4.8976, 11.3673], [7.1723, 1.9067, 11.384], [4.7823, 0.9377, 12.5066], [5.9819, 3.8572, 12.5037], [6.1321, 2.1555, 14.3046], [4.8075, 5.1169, 14.364], [4.7471, 3.0673, 15.9296], [8.2889, 1.2441, 15.2841], [3.5699, -1.0397, 11.4511], [7.1809, 7.8272, 11.382], [4.8035, 6.8291, 12.464], [5.9966, 9.8295, 12.5374], [6.1391, 7.9725, 14.2891], [4.7186, 10.7439, 14.4429], [4.8523, 8.8857, 15.9983], [8.305, 7.133, 15.2932], [13.1483, 4.9102, 11.3776], [11.947, 1.9048, 11.3874], [9.4895, 0.862, 12.3941], [10.7465, 4.0143, 12.3624], [10.7693, 2.2127, 13.855], [9.5648, 5.0196, 14.4373], [9.7955, 2.9784, 15.8965], [12.1529, 1.6889, 15.609], [8.3235, -1.0653, 11.3951], [11.9606, 7.8283, 11.3906], [9.6054, 6.8318, 12.4741], [5.9528, -2.0626, 12.5212], [10.8971, 7.9978, 14.2865], [4.6901, -0.9106, 14.3127], [9.5472, 8.9874, 15.906], [13.029, 7.2025, 15.3084], [17.9198, 4.8826, 11.4313], [16.7179, 1.9108, 11.389], [14.2812, 0.8543, 12.4671], [15.5509, 3.9715, 12.4881], [15.557, 2.1515, 14.1052], [14.3751, 5.1002, 14.4706], [14.142, 2.99, 15.8844], [3.3346, 7.1878, 15.3881], [13.1049, -1.0609, 11.4189], [11.9639, -3.9996, 11.4233], [14.3584, 6.8512, 12.462], [10.758, -2.0409, 12.5101], [10.817, -3.8148, 14.2461], [9.4932, -0.8588, 14.4068], [9.528, -2.8176, 15.9232], [14.5427, -4.7481, 14.6715], [14.1413, -0.4843, 14.58], [15.5195, -0.1032, 10.434], [14.3124, -3.0819, 10.4091], [3.5788, 3.0393, 13.3475], [2.3832, 0.1037, 13.4786], [5.97, 5.8109, 10.4408], [4.7885, 2.8453, 10.4494], [8.3997, 3.0061, 13.3188], [7.1546, -0.0263, 13.4281], [1.2018, -0.1267, 10.4255], [4.7864, 8.7829, 10.4651], [8.3614, 8.8742, 13.3446], [7.2117, 5.8716, 13.4024], [10.758, 5.8314, 10.4132], [9.5521, 2.8562, 10.418], [13.163, 3.0085, 13.3507], [11.9057, 0.0133, 13.4411], [5.9532, -0.1089, 10.4565], [9.5597, 8.7801, 10.4444], [8.3824, -2.9237, 13.3357], [11.9924, 5.8937, 13.4215], [15.5407, 5.8275, 10.4361], [14.3386, 2.8609, 10.4608], [17.8948, 2.9216, 13.3718], [2.338, 5.8497, 13.3983], [10.7478, -0.1189, 10.4292], [9.56, -3.0659, 10.4438], [13.1782, -2.9333, 13.4254], [16.7997, 5.9567, 13.4501], [17.2244, -1.275, 15.9743]]}}}, {"form": 2, "energy, eV": {"r²SCAN": 0.28, "PBEsol": 0.16, "RPBE": 0.25}, "in r²SCAN": {"parts": [{"part": "Ti adatom", "height over the top": -0.73, "straight beneath": "Si, 8.7 down", "neighbours": {"Si": "1 at 2.50, 2 at 2.56, 1 at 2.60, 1 at 2.67, 1 at 2.85", "Ti": "1 at 2.84, 1 at 3.13"}}], "dumbbell": "Ti and Si share Si's site, 2.56 Å apart.", "other atoms far off any site, with that distance": [["Si", 1.62], ["Si", 1.55], ["Si", 1.09]]}}, {"form": 3, "energy, eV": {"r²SCAN": 0.35, "PBEsol": 0.23, "RPBE": 0.3}, "in r²SCAN": {"parts": [{"part": "Ti adatom", "height over the top": -0.4, "straight beneath": "no atom", "neighbours": {"Si": "2 at 2.61, 1 at 2.73, 1 at 2.80, 2 at 2.82", "Ti": "1 at 2.72, 1 at 2.83"}, "moment": 0.72}]}}, {"form": 4, "energy, eV": {"r²SCAN": 0.45, "PBEsol": 0.43, "RPBE": 0.45}, "in r²SCAN": {"parts": [{"part": "Ti adatom", "height over the top": -0.72, "straight beneath": "Si, 2.6 down", "neighbours": {"Si": "1 at 2.45, 1 at 2.51, 1 at 2.56, 1 at 2.58, 1 at 2.67, 1 at 2.77", "Ti": "1 at 2.88, 1 at 3.12"}}], "dumbbell": "Ti and Si share Si's site, 2.58 Å apart.", "other atoms far off any site, with that distance": [["Si", 1.9], ["Si", 1.44], ["Si"], ["Si", 1.13]]}}, {"form": 5, "energy, eV": {"r²SCAN": 0.45, "PBEsol": 0.46, "RPBE": 0.45}, "in r²SCAN": {"parts": [{"part": "Ti adatom", "height over the top": -0.43, "straight beneath": "no atom", "neighbours": {"Si": "1 at 2.66, 3 at 2.70, 1 at 2.77, 1 at 2.79, 1 at 3.21", "Ti": "1 at 2.72, 1 at 2.85"}, "moment": 0.66}], "other atoms far off any site, with that distance": [["Si", 1.58], ["Si", 1.35], ["Si", 0.95], ["Si", 0.84]]}}, {"form": 6, "energy, eV": {"r²SCAN": 0.5, "PBEsol": 0.63, "RPBE": 0.47}, "in r²SCAN": {"parts": [{"part": "Si vacancy", "site's depth under the top": 0.0}, {"part": "Si adatom", "height over the top": -0.46, "straight beneath": "Si, 4.0 down", "neighbours": {"Si": "1 at 2.35, 1 at 2.42", "Ti": "1 at 2.60, 1 at 2.66"}}, {"part": "Ti adatom", "height over the top": -0.04, "straight beneath": "no atom", "neighbours": {"Si": "2 at 2.50, 1 at 2.53, 1 at 2.58, 1 at 2.64", "Ti": "1 at 2.89, 1 at 2.99"}}], "dumbbell": "Si and Si share Si's site, 2.42 Å apart.", "the parts' distances from each other": [2.23, 3.35, 4.33], "other atoms far off any site, with that distance": [["Si", 1.45], ["Si"], ["Si", 1.21]]}}, {"form": 7, "energy, eV": {"r²SCAN": 0.63, "PBEsol": 0.73, "RPBE": 0.59}, "in r²SCAN": {"parts": [{"part": "Ti on Si's site", "site's depth under the top": 0.6}, {"part": "Si adatom", "height over the top": -0.43, "straight beneath": "Si, 4.1 down", "neighbours": {"Si": "1 at 2.39, 1 at 2.41", "Ti": "1 at 2.56, 1 at 2.60, 1 at 2.69"}}], "the parts' distances from each other, from an antisite's lattice site": [2.38], "other atoms far off any site, with that distance": [["Si", 1.55], ["Ti", 1.11], ["Si", 0.64]]}}, {"form": 8, "energy, eV": {"r²SCAN": 0.65, "PBEsol": 0.77, "RPBE": 0.67}, "in r²SCAN": {"parts": [{"part": "Ti on Si's site", "site's depth under the top": 0.6, "moment": 0.46}, {"part": "Si adatom", "height over the top": -0.47, "straight beneath": "Si, 4.0 down", "neighbours": {"Si": "1 at 2.38, 1 at 2.43", "Ti": "1 at 2.55, 1 at 2.56, 1 at 2.67"}}], "the parts' distances from each other, from an antisite's lattice site": [2.36], "other atoms far off any site, with that distance": [["Si", 1.63], ["Si", 1.49], ["Ti", 1.06]]}}, {"form": 9, "energy, eV": {"r²SCAN": 0.69, "PBEsol": 0.71, "RPBE": 0.65}, "in r²SCAN": {"parts": [{"part": "Ti adatom", "height over the top": -0.93, "straight beneath": "no atom", "neighbours": {"Si": "1 at 2.47, 1 at 2.53, 1 at 2.64, 1 at 2.65, 1 at 2.67, 1 at 3.14", "Ti": "1 at 2.61"}, "moment": 0.39}], "other atoms far off any site, with that distance": [["Si", 1.54], ["Si", 1.3]]}}, {"form": 10, "energy, eV": {"r²SCAN": 0.82, "PBEsol": 0.64, "RPBE": 0.68}, "in r²SCAN": {"parts": [{"part": "Ti on Si's site"}, {"part": "Si adatom", "height over the top": -0.62, "straight beneath": "Si, 5.8 down", "neighbours": {"Si": "1 at 2.44, 1 at 2.48, 1 at 2.69, 1 at 2.84", "Ti": "1 at 2.53, 1 at 2.61, 1 at 2.73"}}], "the parts' distances from each other, from an antisite's lattice site": [2.66]}}, {"form": 11, "energy, eV": {"r²SCAN": 0.85, "PBEsol": 0.9, "RPBE": 0.8}, "in r²SCAN": {"parts": [{"part": "Ti adatom", "height over the top": -0.31, "straight beneath": "Si, 3.1 down", "neighbours": {"Si": "1 at 2.40, 1 at 2.42, 1 at 2.47, 1 at 2.53, 1 at 2.92"}}], "dumbbell": "Ti and Si share Si's site, 2.53 Å apart.", "other atoms far off any site, with that distance": [["Si", 1.17]]}}, {"form": 12, "energy, eV": {"r²SCAN": 0.87, "PBEsol": 0.98, "RPBE": 0.83}, "in r²SCAN": {"parts": [{"part": "Si vacancy", "site's depth under the top": 0.0}, {"part": "Si adatom", "height over the top": -0.41, "straight beneath": "Si, 4.1 down", "neighbours": {"Si": "1 at 2.36, 1 at 2.42", "Ti": "1 at 2.48, 1 at 2.70, 1 at 2.72"}}, {"part": "Ti adatom", "height over the top": 0.28, "straight beneath": "no atom", "neighbours": {"Si": "1 at 2.44, 2 at 2.48, 1 at 2.55", "Ti": "1 at 2.98"}}], "dumbbell": "Si and Si share Si's site, 2.36 Å apart.", "the parts' distances from each other": [2.05, 2.42, 2.48], "other atoms far off any site, with that distance": [["Si", 1.42]]}}, {"form": 13, "energy, eV": {"r²SCAN": 0.89, "PBEsol": 0.87, "RPBE": 0.8}, "in r²SCAN": {"parts": [{"part": "Si vacancy", "site's depth under the top": 0.0}, {"part": "Ti on Si's site", "site's depth under the top": 1.6, "moment": 0.57}, {"part": "Si adatom", "height over the top": -0.39, "straight beneath": "no atom", "neighbours": {"Si": "1 at 2.35, 1 at 2.37", "Ti": "1 at 2.54, 1 at 2.72"}}, {"part": "Si adatom", "height over the top": 0.19, "straight beneath": "Si, 4.7 down", "neighbours": {"Si": "1 at 2.37, 1 at 2.41, 1 at 2.62, 1 at 2.88", "Ti": "1 at 3.04"}}], "dumbbell": "Si and Si share Si's site, 2.88 Å apart.", "the parts' distances from each other, from an antisite's lattice site": [2.33, 2.36, 2.45, 4.18, 4.06, 2.37], "other atoms far off any site, with that distance": [["Si", 1.43], ["Ti", 1.21], ["Si", 1.11]]}}, {"form": 14, "energy, eV": {"r²SCAN": 0.91, "PBEsol": 0.66, "RPBE": 0.7}, "in r²SCAN": {"parts": [{"part": "Ti on Si's site", "site's depth under the top": 0.6}, {"part": "Si adatom", "height over the top": -0.5, "straight beneath": "no atom", "neighbours": {"Si": "1 at 2.43, 1 at 2.50, 1 at 2.75, 1 at 2.94, 1 at 3.00", "Ti": "1 at 2.59, 1 at 2.64"}}], "the parts' distances from each other, from an antisite's lattice site": [3.07], "other atoms far off any site, with that distance": [["Ti", 0.71]]}}, {"form": 15, "energy, eV": {"r²SCAN": 1.01, "PBEsol": 1.2, "RPBE": 1.08}, "in r²SCAN": {"parts": [{"part": "Si vacancy", "site's depth under the top": 0.0}, {"part": "Si adatom", "height over the top": 0.23, "straight beneath": "no atom", "neighbours": {"Si": "2 at 2.34", "Ti": "1 at 2.52, 1 at 2.73"}}, {"part": "Ti adatom", "height over the top": -0.2, "straight beneath": "no atom", "neighbours": {"Si": "1 at 2.52, 1 at 2.60, 1 at 2.72, 1 at 2.83, 1 at 3.03, 1 at 3.10", "Ti": "1 at 2.53"}, "moment": 1.05}], "the parts' distances from each other": [3.14, 1.56, 2.52], "other atoms far off any site, with that distance": [["Si", 1.53], ["Si"], ["Si", 1.17], ["Si", 0.92]]}}, {"form": 16, "energy, eV": {"r²SCAN": 1.14, "PBEsol": 1.17, "RPBE": 1.07}, "in r²SCAN": {"parts": [{"part": "Ti on Si's site", "site's depth under the top": 0.0}, {"part": "Si adatom", "height over the top": -0.55, "straight beneath": "Si, 3.9 down", "neighbours": {"Ti": "1 at 2.41, 1 at 2.55, 1 at 2.63", "Si": "1 at 2.42, 1 at 2.54"}}], "dumbbell": "Si and Si share Si's site, 2.54 Å apart.", "the parts' distances from each other, from an antisite's lattice site": [2.25], "other atoms far off any site, with that distance": [["Si", 1.43]]}}, {"form": 17, "energy, eV": {"r²SCAN": 1.17, "PBEsol": 0.91, "RPBE": 0.98}, "in r²SCAN": {"parts": [{"part": "Ti on Si's site", "site's depth under the top": 0.0, "moment": 0.74}, {"part": "Si adatom", "height over the top": -0.52, "straight beneath": "Si, 5.9 down", "neighbours": {"Si": "1 at 2.42, 1 at 2.59, 1 at 2.64, 1 at 2.99, 1 at 3.10, 1 at 3.15", "Ti": "1 at 2.58, 1 at 2.64, 1 at 2.75"}}], "the parts' distances from each other, from an antisite's lattice site": [2.44]}}, {"form": 18, "energy, eV": {"r²SCAN": 1.21, "PBEsol": 1.19, "RPBE": 1.02}, "in r²SCAN": {"parts": [{"part": "Ti on Si's site", "site's depth under the top": 0.6}, {"part": "Si adatom", "height over the top": -0.02, "straight beneath": "no atom", "neighbours": {"Si": "1 at 2.38, 1 at 2.46, 1 at 2.94", "Ti": "1 at 2.65, 1 at 2.70"}}], "the parts' distances from each other, from an antisite's lattice site": [2.3]}}, {"form": 19, "energy, eV": {"r²SCAN": 1.22, "PBEsol": 1.17, "RPBE": 1.04}, "in r²SCAN": {"parts": [{"part": "Ti on Si's site", "site's depth under the top": 0.0, "moment": 0.57}, {"part": "Si adatom", "straight beneath": "no atom", "neighbours": {"Si": "1 at 2.38, 1 at 2.46, 1 at 2.50", "Ti": "1 at 2.58, 1 at 2.65"}}], "the parts' distances from each other, from an antisite's lattice site": [2.75], "other atoms far off any site, with that distance": [["Si", 1.74]]}}, {"form": 20, "energy, eV": {"r²SCAN": 1.26, "PBEsol": 1.28, "RPBE": 1.15}, "in r²SCAN": {"parts": [{"part": "Ti on Si's site", "site's depth under the top": 0.0}, {"part": "Si adatom", "height over the top": -0.24, "straight beneath": "no atom", "neighbours": {"Si": "1 at 2.35, 1 at 2.54", "Ti": "1 at 2.56, 1 at 2.59, 1 at 2.95"}}], "the parts' distances from each other, from an antisite's lattice site": [2.41], "other atoms far off any site, with that distance": [["Si", 1.24]]}}, {"form": 21, "energy, eV": {"r²SCAN": 1.29, "PBEsol": 1.18, "RPBE": 1.14}, "in r²SCAN": {"parts": [{"part": "Ti on Si's site", "site's depth under the top": 0.0, "moment": 0.56}, {"part": "Si adatom", "height over the top": -1.15, "straight beneath": "no atom", "neighbours": {"Si": "1 at 2.38, 1 at 2.47, 1 at 2.54, 1 at 2.64", "Ti": "1 at 2.46, 1 at 2.53, 1 at 2.69"}}], "dumbbell": "Si and Si share Si's site, 2.54 Å apart.", "the parts' distances from each other, from an antisite's lattice site": [2.11], "other atoms far off any site, with that distance": [["Si", 1.15]]}}, {"form": 22, "energy, eV": {"r²SCAN": 1.31, "RPBE": 1.22}, "in r²SCAN": {"parts": [{"part": "Ti adatom", "height over the top": 0.08, "straight beneath": "Si, 4.6 down", "neighbours": {"Si": "1 at 2.40, 2 at 2.52, 1 at 2.67", "Ti": "2 at 3.09"}, "moment": 0.83}], "dumbbell": "Ti and Si share Si's site, 2.52 Å apart.", "other atoms far off any site, with that distance": [["Si", 1.26], ["Si", 0.71]]}}, {"form": 23, "energy, eV": {"PBEsol": 1.4, "RPBE": 1.29}, "in r²SCAN": {"parts": [{"part": "Ti on Si's site", "site's depth under the top": 0.0}, {"part": "Si adatom", "height over the top": 0.11, "straight beneath": "Ti, 5.6 down", "neighbours": {"Si": "1 at 2.39, 1 at 2.48, 2 at 2.69", "Ti": "1 at 2.79, 1 at 2.93"}}], "the parts' distances from each other, from an antisite's lattice site": [3.18], "other atoms far off any site, with that distance": [["Si", 0.89], ["Ti", 0.71]]}}], "hops, with energies likewise": [{"hop": 1, "from form": 2, "to form": 4, "moves": ["Si goes 1.23 Å, from Si's site to off the sites"], "saddle, eV": {"r²SCAN": 0.55, "PBEsol": 0.45, "RPBE": 0.51}}, {"hop": 2, "from form": 3, "to form": 9, "moves": ["Si goes 1.71 Å, from Si's site to off the sites", "Ti goes 1.67 Å"], "saddle, eV": {"r²SCAN": 1.0, "PBEsol": 0.94, "RPBE": 0.92}}, {"hop": 3, "from form": 12, "to form": 5, "moves": ["Ti goes 1.67 Å", "Si goes 1.38 Å, from off the sites to Si's site", "Si goes 1.14 Å", "Si goes 1.06 Å, from Si's site to off the sites", "Si goes 1.04 Å, from Si's site to off the sites"], "saddle, eV": {"r²SCAN": 1.05, "PBEsol": 0.94, "RPBE": 0.95}}, {"hop": 4, "from form": 9, "to form": 13, "moves": ["Si goes 1.95 Å, from Si's site to off the sites"], "saddle, eV": {"r²SCAN": 1.1, "PBEsol": 1.04, "RPBE": 0.95}}, {"hop": 5, "from form": 14, "to form": 7, "moves": ["Si goes 1.8 Å, from Si's site to off the sites", "Ti goes 1.76 Å, from Si's site to off the sites"], "saddle, eV": {"r²SCAN": 1.12, "PBEsol": 0.98, "RPBE": 1.0}}, {"hop": 6, "from form": 3, "to form": 6, "moves": ["Si goes 2.21 Å, from Si's site to off the sites", "Si goes 1.38 Å, from Si's site to off the sites", "Si goes 1.35 Å, from Si's site to off the sites", "Si goes 1.19 Å, from Si's site to off the sites"], "saddle, eV": {"r²SCAN": 1.26, "PBEsol": 1.23, "RPBE": 1.1}}, {"hop": 7, "from form": 3, "to form": 10, "moves": ["Si goes 2.75 Å, from Si's site to off the sites", "Ti goes 2.64 Å, from off the sites to Si's site"], "saddle, eV": {"r²SCAN": 1.22, "PBEsol": 1.19, "RPBE": 1.15}}, {"hop": 8, "from form": 20, "to form": 16, "moves": ["Si goes 1.23 Å, from off the sites to Si's site", "Si goes 1.18 Å, from Si's site to off the sites"], "saddle, eV": {"r²SCAN": 1.27, "PBEsol": 1.27, "RPBE": 1.16}}, {"hop": 9, "from form": 3, "to form": 5, "moves": ["Si goes 2.11 Å, from Si's site to off the sites", "Si goes 1.38 Å, from Si's site to off the sites"], "saddle, eV": {"r²SCAN": 1.33, "PBEsol": 1.23, "RPBE": 1.19}, "r²SCAN Vineyard prefactor from form 1, THz": 200.0}, {"hop": 10, "from form": 1, "to form": 6, "moves": ["Si goes 3.16 Å", "Si goes 1.82 Å", "Si goes 1.58 Å, from off the sites to Si's site", "Si goes 1.56 Å, from Si's site to off the sites", "Si goes 1.01 Å, from off the sites to Si's site"], "saddle, eV": {"r²SCAN": 1.36, "PBEsol": 1.41, "RPBE": 1.23}, "r²SCAN Vineyard prefactor from form 1, THz": 160.0}, {"hop": 11, "from form": 2, "to form": 11, "moves": ["Si goes 1.69 Å, from off the sites to Si's site", "Si goes 1.41 Å, from off the sites to Si's site"], "saddle, eV": {"r²SCAN": 1.38, "PBEsol": 1.34, "RPBE": 1.24}}, {"hop": 12, "from form": 17, "to form": 21, "moves": ["Si goes 0.97 Å, from Si's site to off the sites", "Si goes 0.89 Å"], "saddle, eV": {"r²SCAN": 1.35, "PBEsol": 1.11, "RPBE": 1.16}}, {"hop": 13, "from form": 10, "to form": 4, "moves": ["Si goes 2.27 Å, from Si's site to off the sites", "Si goes 1.59 Å, from Si's site to off the sites", "Si goes 1.14 Å, from Si's site to off the sites"], "saddle, eV": {"r²SCAN": 1.38, "PBEsol": 1.32, "RPBE": 1.25}}, {"hop": 14, "from form": 17, "to form": 19, "moves": ["Si goes 1.84 Å, from Si's site to off the sites"], "saddle, eV": {"r²SCAN": 1.33, "PBEsol": 1.2, "RPBE": 1.18}}, {"hop": 15, "from form": 11, "to form": 18, "moves": ["Si goes 1.96 Å", "Ti goes 1.01 Å, from off the sites to Si's site"], "saddle, eV": {"r²SCAN": 1.42, "PBEsol": 1.4, "RPBE": 1.24}, "r²SCAN Vineyard prefactor from form 1, THz": 13.0}, {"hop": 16, "from form": 22, "to form": 3, "moves": ["Ti goes 2.68 Å", "Si goes 1.18 Å, from off the sites to Si's site"], "saddle, eV": {"r²SCAN": 1.42, "RPBE": 1.26}, "r²SCAN Vineyard prefactor from form 1, THz": 7.2}, {"hop": 17, "from form": 16, "to form": 21, "moves": ["Si goes 1.5 Å, from off the sites to Si's site"], "saddle, eV": {"r²SCAN": 1.4, "PBEsol": 1.33, "RPBE": 1.25}}, {"hop": 18, "from form": 23, "to form": 1, "moves": ["Ti goes 2.63 Å, from Si's site to off the sites", "Si goes 1.59 Å, from Si's site to off the sites", "Si goes 1.43 Å, from Si's site to off the sites", "Si goes 1.15 Å, from Si's site to off the sites"], "saddle, eV": {"r²SCAN": 1.47, "RPBE": 1.29}, "r²SCAN Vineyard prefactor from form 1, THz": 200.0}, {"hop": 19, "from form": 20, "to form": 15, "moves": ["Ti goes 1.79 Å, from Si's site to off the sites", "Si goes 1.49 Å, from Si's site to off the sites", "Si goes 1.42 Å, from Si's site to off the sites"], "saddle, eV": {"r²SCAN": 1.47, "RPBE": 1.38}}, {"hop": 20, "from form": 22, "to form": 8, "moves": ["Si goes 1.71 Å, from Si's site to off the sites", "Si goes 1.0 Å, from Si's site to off the sites"], "saddle, eV": {"r²SCAN": 1.42, "PBEsol": 1.41, "RPBE": 1.34}}, {"hop": 21, "from form": 7, "to form": 22, "moves": ["Si goes 1.79 Å, from off the sites to Si's site"], "saddle, eV": {"r²SCAN": 1.44, "RPBE": 1.36}, "r²SCAN Vineyard prefactor from form 1, THz": 33.0}, {"hop": 22, "from form": 19, "to form": 23, "moves": ["Si goes 1.41 Å", "Si goes 0.99 Å"], "saddle, eV": {"PBEsol": 1.53, "RPBE": 1.41}, "r²SCAN Vineyard prefactor from form 1, THz": 90.0, "note": "To within 0.15 Å, its saddle is also that of hop 23, and they share its rate in the diffusion."}, {"hop": 23, "from form": 23, "to form": 17, "moves": ["Si goes 2.34 Å"], "saddle, eV": {"PBEsol": 1.53, "RPBE": 1.41}, "r²SCAN Vineyard prefactor from form 1, THz": 90.0, "note": "To within 0.15 Å, its saddle is also that of hop 22, and they share its rate in the diffusion."}, {"hop": 24, "from form": 20, "to form": 13, "moves": ["Ti goes 1.85 Å, from Si's site to off the sites", "Si goes 1.68 Å, from Si's site to off the sites", "Si goes 1.27 Å, from off the sites to Si's site"], "saddle, eV": {"r²SCAN": 1.58, "RPBE": 1.4}, "r²SCAN Vineyard prefactor from form 1, THz": 89.0}, {"hop": 25, "from form": 8, "to form": 15, "moves": ["Si goes 3.17 Å, from Si's site to off the sites", "Ti goes 1.97 Å", "Si swings aside and back"], "saddle, eV": {"r²SCAN": 1.53, "PBEsol": 1.6}, "r²SCAN Vineyard prefactor from form 1, THz": 54.0}, {"hop": 26, "from form": 17, "to form": 5, "moves": ["Ti goes 2.61 Å, from Si's site to off the sites", "Si goes 1.18 Å, from Si's site to off the sites", "Si goes 1.17 Å", "Si goes 1.04 Å, from Si's site to off the sites"], "saddle, eV": {"PBEsol": 1.36, "RPBE": 1.41}, "r²SCAN Vineyard prefactor from form 1, THz": 500.0, "note": "To within 0.15 Å, its saddle is also that of hop 27, and they share its rate in the diffusion."}, {"hop": 27, "from form": 5, "to form": 16, "moves": ["Ti goes 2.87 Å, from off the sites to Si's site", "Si goes 1.43 Å, from Si's site to off the sites", "Si goes 0.96 Å, from off the sites to Si's site"], "saddle, eV": {"PBEsol": 1.36, "RPBE": 1.41}, "r²SCAN Vineyard prefactor from form 1, THz": 500.0, "note": "To within 0.15 Å, its saddle is also that of hop 26, and they share its rate in the diffusion."}, {"hop": 28, "from form": 18, "to form": 14, "moves": ["Si goes 2.36 Å"], "saddle, eV": {"PBEsol": 1.44}, "r²SCAN Vineyard prefactor from form 1, THz": 86.0}], "directions": {"along [-100]": {"the hops in one period of r²SCAN's route, each in some orientation and sense": [22, 18, 10, 6, 9, 26, 14], "limiting hop": {"r²SCAN": 22, "PBEsol": 24, "RPBE": 28}, "each method's limiting saddle over the plain Ti adatom on (011), eV": {"r²SCAN": 1.29, "PBEsol": 1.32, "RPBE": 1.13}, "limiting saddle, in r²SCAN": {"moving atoms": [{"element": "Si", "off the straight line": 0.15, "neighbours": {"Si": "1 at 2.38, 1 at 2.41", "Ti": "1 at 2.58, 1 at 2.73"}, "Bader charge": -0.43}, {"element": "Si", "off the straight line": 0.02, "neighbours": {"Si": "1 at 2.32, 1 at 2.38", "Ti": "1 at 2.66, 1 at 2.72, 1 at 2.88"}, "Bader charge": -0.42}], "structure": {"elements, in order": "Si42Ti14Si56Ti29", "positions": [[14.3359, -5.2023, 6.5], [15.5306, -2.2409, 6.5], [1.1947, 1.8248, 8.4235], [14.3359, -1.1366, 8.4235], [2.3893, 3.7859, 9.4596], [3.584, 0.8245, 9.4596], [4.7786, 0.7205, 6.5], [5.9733, 3.6819, 6.5], [5.9733, 1.8248, 8.4235], [4.7786, 4.7862, 8.4235], [7.1679, 3.7859, 9.4596], [8.3626, 0.8245, 9.4596], [4.7786, 6.6433, 6.5], [5.9733, 9.6047, 6.5], [5.9733, 7.7476, 8.4235], [4.7786, 10.709, 8.4235], [7.1679, 9.7087, 9.4596], [8.3626, 6.7473, 9.4596], [9.5573, 0.7205, 6.5], [10.752, 3.6819, 6.5], [10.752, 1.8248, 8.4235], [9.5573, 4.7862, 8.4235], [11.9466, 3.7859, 9.4596], [13.1413, 0.8245, 9.4596], [9.5573, 6.6433, 6.5], [5.9733, -2.2409, 6.5], [10.752, 7.7476, 8.4235], [4.7786, -1.1366, 8.4235], [7.1679, -2.1369, 9.4596], [13.1413, 6.7473, 9.4596], [14.3359, 0.7205, 6.5], [15.5306, 3.6819, 6.5], [15.5306, 1.8248, 8.4235], [14.3359, 4.7862, 8.4235], [16.7252, 3.7859, 9.4596], [3.584, 6.7473, 9.4596], [14.3359, 6.6433, 6.5], [10.752, -2.2409, 6.5], [10.752, -4.098, 8.4235], [9.5573, -1.1366, 8.4235], [11.9466, -2.1369, 9.4596], [13.1413, -5.0983, 9.4596], [3.584, 2.7533, 7.4618], [2.3893, 5.7147, 7.4618], [8.3626, 2.7533, 7.4618], [7.1679, 5.7147, 7.4618], [8.3626, 8.6761, 7.4618], [2.3893, -0.2081, 7.4618], [13.1413, 2.7533, 7.4618], [11.9466, 5.7147, 7.4618], [8.3626, -3.1695, 7.4618], [7.1679, -0.2081, 7.4618], [3.584, 8.6761, 7.4618], [16.7252, 5.7147, 7.4618], [13.1413, -3.1695, 7.4618], [11.9466, -0.2081, 7.4618], [3.575, 4.8689, 11.4164], [2.3858, 1.9038, 11.3808], [14.3571, -5.0199, 12.4408], [15.5204, -2.0637, 12.5278], [1.3195, 2.0597, 14.2844], [14.243, -0.8984, 14.4252], [14.2991, -2.9132, 15.9243], [3.4572, 1.2371, 15.2993], [8.3561, 4.8872, 11.3981], [7.1784, 1.8991, 11.3903], [4.8048, 0.9131, 12.4625], [5.9577, 3.8638, 12.5215], [6.0996, 2.0751, 14.2787], [4.7022, 5.0182, 14.3371], [4.7486, 3.0646, 15.8946], [8.2499, 1.2625, 15.2719], [3.5844, -1.0426, 11.3808], [7.1636, 7.8313, 11.3948], [4.7651, 6.8472, 12.4969], [5.9558, 9.7925, 12.5], [6.048, 8.0281, 14.2892], [4.7362, 11.0316, 14.4662], [4.6605, 9.0538, 15.8576], [8.1816, 7.1996, 15.2978], [13.1204, 4.8935, 11.3849], [11.9624, 1.9119, 11.4057], [9.6042, 0.938, 12.492], [10.7764, 3.8529, 12.5353], [10.9559, 2.0739, 14.3674], [9.4831, 5.0564, 14.3941], [9.5253, 3.0882, 15.9059], [13.2358, 1.2883, 15.3377], [8.3712, -1.0193, 11.3918], [11.9445, 7.8352, 11.3857], [9.5671, 6.8484, 12.4715], [5.9676, -2.0434, 12.4699], [10.8362, 8.0638, 14.2407], [4.7063, -0.8735, 14.4034], [9.5077, 9.0083, 15.9183], [12.8656, 7.2598, 15.3561], [17.9272, 4.8918, 11.3596], [16.7274, 1.8997, 11.3979], [14.2747, 0.8539, 12.3801], [15.5303, 3.943, 12.3713], [15.5107, 2.073, 13.972], [14.2886, 5.1221, 14.328], [16.0074, 5.4977, 15.9281], [2.7118, 7.6932, 15.6818], [13.106, -1.095, 11.4219], [11.9489, -3.9922, 11.3775], [14.3266, 6.8369, 12.4421], [10.7446, -2.0356, 12.4936], [10.7901, -3.8134, 14.2195], [9.5023, -0.8661, 14.4036], [9.5123, -2.8419, 15.9054], [13.035, -4.847, 15.3785], [15.5322, -0.1219, 10.4287], [14.3433, -3.0648, 10.441], [3.5769, 2.9619, 13.3296], [2.4034, -0.0377, 13.3806], [5.9588, 5.814, 10.4513], [4.7865, 2.8509, 10.4414], [8.3723, 2.9999, 13.3339], [7.1731, -0.0367, 13.4046], [1.196, -0.1123, 10.4253], [4.7767, 8.7737, 10.4493], [8.3508, 8.9272, 13.3394], [7.1558, 5.9017, 13.4121], [10.7459, 5.8146, 10.4404], [9.5653, 2.8547, 10.4611], [13.2004, 2.995, 13.3694], [11.9613, -0.0222, 13.4246], [5.9714, -0.1077, 10.4311], [9.5578, 8.778, 10.429], [8.3541, -2.9179, 13.33], [11.9392, 5.9186, 13.4226], [15.5268, 5.8341, 10.4067], [14.3294, 2.8581, 10.4233], [17.8641, 3.0126, 13.4036], [2.4044, 5.8986, 13.4492], [10.7532, -0.1057, 10.4449], [9.5587, -3.0555, 10.4297], [13.1132, -3.006, 13.4017], [16.7204, 5.9188, 13.3223], [0.5028, 9.1257, 16.0393]]}}}, "across [-100]": {"the hops in one period of r²SCAN's route, each in some orientation and sense": [28, 5, 21, 16, 7, 13, 1, 11, 15], "limiting hop": {"r²SCAN": 28, "PBEsol": 21, "RPBE": 28}, "form 1 isn't on this route, whose barrier from its own lowest form is, in eV": {"r²SCAN": 1.33, "PBEsol": 1.35, "RPBE": 1.13}, "limiting saddle, in r²SCAN": {"moving atoms": [{"element": "Si", "off the straight line": 0.08, "neighbours": {"Si": "1 at 2.50, 1 at 2.93, 1 at 3.00, 1 at 3.12", "Ti": "1 at 2.51, 1 at 2.67"}, "Bader charge": -0.35}], "structure": {"elements, in order": "Si42Ti14Si56Ti29", "positions": [[14.3359, -5.2023, 6.5], [15.5306, -2.2409, 6.5], [1.1947, 1.8248, 8.4235], [14.3359, -1.1366, 8.4235], [2.3893, 3.7859, 9.4596], [3.584, 0.8245, 9.4596], [4.7786, 0.7205, 6.5], [5.9733, 3.6819, 6.5], [5.9733, 1.8248, 8.4235], [4.7786, 4.7862, 8.4235], [7.1679, 3.7859, 9.4596], [8.3626, 0.8245, 9.4596], [4.7786, 6.6433, 6.5], [5.9733, 9.6047, 6.5], [5.9733, 7.7476, 8.4235], [4.7786, 10.709, 8.4235], [7.1679, 9.7087, 9.4596], [8.3626, 6.7473, 9.4596], [9.5573, 0.7205, 6.5], [10.752, 3.6819, 6.5], [10.752, 1.8248, 8.4235], [9.5573, 4.7862, 8.4235], [11.9466, 3.7859, 9.4596], [13.1413, 0.8245, 9.4596], [9.5573, 6.6433, 6.5], [5.9733, -2.2409, 6.5], [10.752, 7.7476, 8.4235], [4.7786, -1.1366, 8.4235], [7.1679, -2.1369, 9.4596], [13.1413, 6.7473, 9.4596], [14.3359, 0.7205, 6.5], [15.5306, 3.6819, 6.5], [15.5306, 1.8248, 8.4235], [14.3359, 4.7862, 8.4235], [16.7252, 3.7859, 9.4596], [3.584, 6.7473, 9.4596], [14.3359, 6.6433, 6.5], [10.752, -2.2409, 6.5], [10.752, -4.098, 8.4235], [9.5573, -1.1366, 8.4235], [11.9466, -2.1369, 9.4596], [13.1413, -5.0983, 9.4596], [3.584, 2.7533, 7.4618], [2.3893, 5.7147, 7.4618], [8.3626, 2.7533, 7.4618], [7.1679, 5.7147, 7.4618], [8.3626, 8.6761, 7.4618], [2.3893, -0.2081, 7.4618], [13.1413, 2.7533, 7.4618], [11.9466, 5.7147, 7.4618], [8.3626, -3.1695, 7.4618], [7.1679, -0.2081, 7.4618], [3.584, 8.6761, 7.4618], [16.7252, 5.7147, 7.4618], [13.1413, -3.1695, 7.4618], [11.9466, -0.2081, 7.4618], [3.5758, 4.8997, 11.3753], [2.3849, 1.9247, 11.3712], [14.3839, -4.9715, 12.4802], [15.5202, -2.0814, 12.5134], [1.4461, 2.0327, 14.3817], [14.2771, -0.8787, 14.398], [14.3407, -2.8512, 15.9004], [8.37, 4.8732, 11.3778], [7.1737, 1.9031, 11.4015], [4.7565, 0.9294, 12.5435], [5.9857, 3.8788, 12.4587], [6.1474, 2.2786, 14.3695], [4.7694, 5.1484, 14.332], [4.6319, 3.4133, 15.8507], [8.2449, 1.2882, 15.3237], [3.6077, -1.0699, 11.3815], [7.1708, 7.8236, 11.3482], [4.7805, 6.8736, 12.4179], [5.9682, 9.7658, 12.4152], [6.0525, 7.9821, 14.2607], [4.7842, 10.9817, 14.3632], [4.7887, 9.0072, 15.942], [8.2049, 7.0904, 15.2888], [13.1489, 4.8894, 11.3842], [11.954, 1.8936, 11.3937], [9.5677, 0.9177, 12.4829], [10.7591, 3.8641, 12.4894], [10.8822, 2.0942, 14.2746], [9.491, 5.0433, 14.3796], [9.5655, 3.1019, 15.9136], [13.0163, 1.2649, 15.2781], [8.3365, -1.0298, 11.4225], [11.9594, 7.8165, 11.3883], [9.5823, 6.8283, 12.4507], [5.9659, -2.0701, 12.5011], [10.859, 7.9741, 14.2959], [4.6877, -1.0844, 14.3445], [9.4809, 8.8888, 15.9592], [13.0248, 7.1618, 15.2874], [17.9258, 4.9147, 11.3786], [16.7372, 1.9121, 11.3919], [14.3646, 0.9205, 12.4811], [15.5506, 3.8801, 12.4973], [15.6849, 2.1136, 14.2704], [14.2749, 5.0462, 14.4027], [14.3213, 3.0774, 15.9012], [3.4799, 7.202, 15.2542], [13.138, -1.0326, 11.3997], [11.9484, -4.0119, 11.3951], [14.3671, 6.8428, 12.4757], [10.7399, -2.0528, 12.5041], [10.8719, -3.826, 14.2741], [9.4561, -0.8833, 14.394], [9.5247, -2.8487, 15.914], [12.9965, -4.6342, 15.3212], [2.1149, -0.7122, 15.7015], [15.5288, -0.1088, 10.4399], [14.3329, -3.0612, 10.4391], [3.5768, 3.0488, 13.3202], [2.3801, -0.0503, 13.2976], [5.9691, 5.814, 10.4207], [4.782, 2.8406, 10.4632], [8.3651, 2.9924, 13.3375], [7.1211, 0.0088, 13.4716], [1.193, -0.1044, 10.423], [4.7697, 8.7883, 10.4108], [8.322, 8.8504, 13.3303], [7.1696, 5.8932, 13.3594], [10.7543, 5.8118, 10.4278], [9.5644, 2.845, 10.4439], [13.1586, 3.0013, 13.3271], [11.9414, -0.0367, 13.4136], [5.9592, -0.1062, 10.4668], [9.5661, 8.7691, 10.434], [8.3519, -2.9397, 13.3452], [11.9556, 5.8827, 13.3959], [15.5315, 5.8176, 10.4335], [14.3416, 2.8536, 10.4487], [17.9641, 3.02, 13.3287], [2.3824, 5.8868, 13.4069], [10.7389, -0.1126, 10.4452], [9.5563, -3.0624, 10.4497], [13.1496, -2.9223, 13.3452], [16.7513, 5.8998, 13.4273], [4.0072, 1.1193, 15.2363]]}}}}, "in a cell of 80 sites, which isn't used": {"effective formation energy, eV": {"PBEsol": 0.36, "RPBE": 0.39}, "migration barrier, eV": {"along [-100]": {"RPBE": 1.27}, "across [-100]": {"PBEsol": 1.49, "RPBE": 1.27}}}, "in a cell of 120 sites, which isn't used": {"effective formation energy, eV": {"PBEsol": 0.31, "RPBE": 0.31}, "migration barrier, eV": {"along [-100]": {"PBEsol": 1.49}, "across [-100]": {"PBEsol": 1.49}}}, "for reference, copper's adatom on (111), calculated alike": {"migration barrier, eV": {"r²SCAN": 0.05, "PBEsol": 0.05, "RPBE": 0.05}, "activation energy, with its formation, eV": {"r²SCAN": 0.94, "PBEsol": 0.99, "RPBE": 0.75}}, "doubts": ["Some of these results are doubtful; see the notes after them."], "notes_on_the_results": {"doubts": ["The potential's search left paths untried or unsettled that might be lower.", "On the potential it also had a lower form that was too wide, deep or tangled to be followed.", "The search found other magnetic states, lower by up to 0.10 eV in r²SCAN and 0.03 eV in RPBE. Their energies are used, but their structures weren't relaxed again. r²SCAN tends to overstate metals' magnetism.", "In r²SCAN the Si adatom on (011) forms for under 0.15 eV, so in equilibrium this face wouldn't stay in this form.", "In r²SCAN the Ti adatom on (011) forms for under 0.15 eV, so in equilibrium this face wouldn't stay in this form."]}, "run_times": ["r²SCAN relaxation of the crystal, and its stresses in each functional, in the DFT code (6 atoms): 114 s on 16 vCPUs (AMD EPYC).", "r²SCAN relaxation of the clean face in the DFT code (20 atoms): 14 s on 16 vCPUs (Intel Xeon 6975P-C).", "r²SCAN relaxation, 21 runs (80 to 121 atoms): 34 to 355 s each on 16 vCPUs (AMD EPYC, Intel Xeon, Intel Xeon 6975P-C).", "r²SCAN single point, with a search for lower electronic states, in the DFT code, 22 runs (80 to 141 atoms): 513 to 1,473 s each on 16 vCPUs (AMD EPYC, AMD EPYC 9755, Intel Xeon, Intel Xeon 6975P-C).", "PBEsol single point, with a search for lower electronic states, in the DFT code, 121 runs (80 to 141 atoms): 13 to 31 s each on one H100.", "RPBE single point, with a search for lower electronic states, in the DFT code, 121 runs (80 to 141 atoms): 13 to 32 s each on one H100.", "r²SCAN vibrations in the DFT code, 3 runs (80 to 140 atoms): 66 to 113 s each on one H100.", "search for forms and paths on a learned potential, 3 runs (81 to 141 atoms): 4,571 to 11,906 s each on 16 vCPUs (AMD EPYC).", "r²SCAN single points on proposed structures in the DFT code, 9 runs (81 atoms): 111 to 538 s each on 16 vCPUs (AMD EPYC, Intel Xeon).", "r²SCAN climbing-image elastic band in the DFT code, 11 runs (81 to 121 atoms): 351 to 2,132 s each on 16 vCPUs (AMD EPYC, Intel Xeon).", "r²SCAN relaxation, 62 runs (81 to 141 atoms): 9 to 22 s each on one H100.", "r²SCAN climbing-image elastic band in the DFT code, 97 runs (81 to 141 atoms): 18 to 102 s each on one H100.", "r²SCAN single point, with a search for lower electronic states, in the DFT code, 122 runs (81 to 141 atoms): 17 to 45 s each on one H100.", "r²SCAN vibrations, for some of the atoms, in the DFT code, 42 runs (81 to 141 atoms): 61 to 139 s each on one H100.", "r²SCAN single points on proposed structures in the DFT code, 22 runs (121 to 141 atoms): 8 to 25 s each on one H100.", "PBEsol single point, with a search for lower electronic states, in the DFT code, 23 runs (141 atoms): 189 to 726 s each on 16 vCPUs (AMD EPYC, AMD EPYC 9755, Intel Xeon, Intel Xeon 6975P-C).", "RPBE single point, with a search for lower electronic states, in the DFT code, 23 runs (141 atoms): 216 to 873 s each on 16 vCPUs (AMD EPYC, AMD EPYC 9755, Intel Xeon, Intel Xeon 6975P-C, Intel Xeon Platinum 8259CL).", "r²SCAN vibrations, for some of the atoms, in the DFT code, 15 runs (141 atoms): 3,285 to 10,104 s each on 16 vCPUs (AMD EPYC, AMD EPYC 9755, Intel Xeon, Intel Xeon 6975P-C).", "search for forms and paths on a learned potential (141 atoms): 4,093 s on 32 vCPUs (AMD EPYC)."]}